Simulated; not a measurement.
{"formula": "NaLiNpF6", "space_group": "P-31c", "property": "magnetic ground state among collinear orders", "method": {"name": "r²SCAN", "program": "dft", "known_error": "On compounds of Ce, Yb and the actinides in our tests, it told rightly whether a magnet has a net moment or is an antiferromagnet in 29 of 41, and gave moments to 30 of 43 that have no magnetic order."}, "notes": ["The moments are spins alone, and a site's is that within a sphere whose radius is about 0.4 of its atom's shortest bond.", "A partly filled 5f shell has several states in r²SCAN, and a calculation can end in one that is up to 0.1 eV per atom above the lowest, with another gap and another ranking of the magnetic orders.", "The moments on neptunium are the spins alone, without the orbital moment, which opposes the spin and is usually as large or larger. The real moments on neptunium, and their order, may be quite different, or they may vanish.", "r²SCAN puts the filled 5f levels of neptunium too high and the empty ones too low, so the real gap may be much wider than r²SCAN's, as it was by 1.5 to 2 eV in our tests of three dioxides."], "caution": "Some of these results are doubtful; see the notes after them.", "structure": {"cell": {"a": 5.501, "c": 9.553}, "sites": [["Na", "2b", 0, 0, 0], ["Li", "2c", "1/3", "2/3", 0.25], ["Np", "2d", "2/3", "1/3", 0.25], ["F", "12i", 0.0186, 0.3586, 0.134]], "relaxed_in": "r²SCAN", "starting_structure": "a calculated one from the Alexandria database"}, "values": {"magnetic_order": "antiferromagnetic", "kind_of_order_is_decided_in_this_method": true, "net_moment_μB_per_formula_unit": 0.0, "site_moments_μB": {"Np": [2.57, -2.57]}, "list_of_orders_from_another_structure_or_filling": [{"order": "spins opposed in 2/3 of the Np–Np pairs at 5.49 Å and half at 5.77 Å", "energy_meV_per_magnetic_atom": -785}, {"order": "the ground state's order (spins opposed in none of the Np–Np pairs at 5.49 Å and all at 5.77 Å)", "energy_meV_per_magnetic_atom": -785}, {"order": "spins opposed in 2/3 of the Np–Np pairs at 5.49 Å and 1/3 at 5.77 Å", "energy_meV_per_magnetic_atom": -581}, {"order": "spins opposed in 2/3 of the Np–Np pairs at 5.49 Å and 2/3 at 5.77 Å", "energy_meV_per_magnetic_atom": -581}, {"order": "parallel spins", "energy_meV_per_magnetic_atom": 0}]}, "ground_state": {"method": "r²SCAN", "program": "dft", "energy_above_hull_meV_per_atom": 65}, "notes_on_the_results": {"notes": ["By their coarse meshes of k-points, the list's energies can be several meV off.", "Spins are parallel out to 5.50 Å, and opposed in all of the Np–Np pairs at 5.74 Å and in all at 7.95 Å. The spins form alternating (001) layers, 4.8 Å apart.", "This is the lowest state found from nine collinear starts. The list's distances and energies, per Np, are from rougher runs with fewer k-points, on the structure to which parallel spins first relaxed. With the full k-points, this state lies 9.6 meV per Np below parallel spins. The order that is lowest in the list has no final run to set against this one, so the pattern of the opposed spins is in doubt. The list leaves out further states, from −392 up. In the list, the state at 0 is a metal.", "The starting structure's symmetry leaves electrons in a partly filled degenerate level, which this order's lower symmetry splits. Parallel spins weren't found with the same distortion, so the small difference between the two may hold more than a coupling of the spins.", "Spin–orbit coupling, which the search of orders leaves out, splits an f shell's levels by itself, so the real crystal may gain nothing by distorting.", "The list is from before parallel spins gained 779 meV per Np, so its differences hold much of that gain, and aren't couplings of the spins.", "Its bands and formation energy have no values with spin–orbit coupling, since the further runs for that didn't find the crystal's gap again, even without the coupling.", "The sizes of their spin moments in μB with the coupling, and in brackets without it, are: Np 2.45 (2.58)."]}}